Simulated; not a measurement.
{"formula": "Ni3Cu4Zn", "space_group": "C2/m", "property": "plasma frequency and Fermi velocity", "method": {"name": "r²SCAN", "program": "The DFT code and BoltzTraP2 26.3.1", "known_error": "In our tests on 28 metals, its plasma frequencies missed the measured ones by 13% in the median and were mostly too high, most of all in the magnets Fe and FeSn, at 1.7 and 2.6 times the measured."}, "notes": ["BoltzTraP2 interpolated the bands from 15635 irreducible k-points. The sums over the Fermi surface are at 300 K, without spin–orbit coupling. The plasma frequency is Drude's, unscreened. All electrons are taken to have one mean free path λ, which isn't calculated. Correlations that make electrons heavier are left out.", "These are the figures of the magnetic order that is given, and can change much with that order."], "caution": "The crystal's structure or ground state is in some doubt; see the notes after the results.", "structure": {"cell": {"a": 16.433, "b": 2.524, "c": 4.33, "beta": 94.83}, "sites": [["Ni", "2a", 0, 0, 0], ["Ni", "4i", 0.377, 0, 0.125], ["Cu", "4i", 0.1266, 0, 0.3716], ["Cu", "4i", 0.2484, 0, 0.7528], ["Zn", "2d", 0, 0.5, 0.5]], "relaxed_in": "r²SCAN", "starting_structure": "a calculated one from the Alexandria database"}, "values": {"plasma_frequency_eV": 5.25, "rms_fermi_velocity_1e5_m_per_s": 4.73, "resistivity_times_mean_free_path_1e-16_ohm_m2": 8.9, "lowest_plasma_frequency_eV": 4.81, "highest_plasma_frequency_eV": 5.55, "resistivity_times_mean_free_path_along_best_axis_1e-16_ohm_m2": 7.22, "resistivity_times_mean_free_path_along_worst_axis_1e-16_ohm_m2": 10.6}, "ground_state": {"method": "r²SCAN", "program": "dft", "energy_above_hull_meV_per_atom": 39, "magnetic_order": "antiferromagnetic", "kind_of_order_is_decided_in_this_method": false}, "notes_on_the_results": {"notes": ["The plasma frequency is 5.55 eV along b, 5.35 at 18° from the normal to the ab plane and 4.81 at 18° from a, with a root mean square of 5.25. On their own k-mesh, these sums have 0.53 states per eV and atom at the Fermi level.", "The resistivity times λ is 7.22 × 10⁻¹⁶ Ω m² along b, 9.63 at 31° from the normal to the ab plane and 10.6 at 17° from [10−1], with a harmonic mean of 8.90.", "The remaining notes are on the crystal's structure and ground state.", "The magnetic order is undecided, since the lowest states are too close to rank with confidence. Only some starts reach its moments, and DFT often gives such a metal moments that the real one lacks, so this one's may not be real."]}, "run_times": {"this_property": ["r²SCAN single point with band energies, 113 runs (16 atoms, 640 k-points, spin-polarised): from 42 s (bands at 160 k-points) to 4.4 min (bands at 270 k-points) on 16 vCPUs, summing to 2.7 h.", "BoltzTraP2, band interpolation and Boltzmann transport, 4 runs (16 atoms, 34 bands): from 11 s (138 irreducible k-points) to 82 s (2,761 irreducible k-points) on 4 vCPUs (AMD EPYC), summing to 2.1 min.", "BoltzTraP2, band interpolation and Boltzmann transport, 2 runs (16 atoms, 34 bands): 3.1 min (7,394 irreducible k-points) and 16 min (15,635 irreducible k-points) on 32 vCPUs.", "Together these used 53 vCPU-hours."]}}